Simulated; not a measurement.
{"formula": "ScHf2InN", "space_group": "P4/mmm", "property": "relaxed structure and formation energy", "method": {"name": "r²SCAN", "program": "dft", "known_error": "On compounds other than oxides and halides in our tests, it missed measured formation enthalpies by 0.06 eV per atom and volumes by 1.6% on average. Its competing phases and elements may have used any of our builds. Put on one zero, their energies agreed within 0.13 meV per atom in nine of ten, but about one magnetic run in fifty ended in another state."}, "notes": ["A learned potential took the relaxation's first steps, and DFT finished it. No distortion of lower symmetry was looked for, except any that an order of spins or orbitals brings, so the crystal may be unstable against one.", "The values with spin–orbit coupling rest on a further run, with no atom moved. All the others leave it out.", "The hull is built from a list of measured and predicted phases of these elements, in the same method. Most of those were relaxed by a learned potential and then loosely by DFT, which in a few left the potential's cell as it was.", "In our tests the cohesive energies of 22 transition metals missed by 0.4 eV per atom on average, and a compound carries its elements' errors in proportion.", "The states at the Fermi level are averaged over about 0.1 eV.", "Our list of phases has no other structure of this formula, so none was compared."], "structure": {"cell": {"a": 4.425, "c": 4.49}, "sites": [["Sc", "1a", 0, 0, 0], ["Hf", "2e", 0, 0.5, 0.5], ["In", "1c", 0.5, 0.5, 0], ["N", "1b", 0, 0, 0.5]], "relaxed_in": "r²SCAN", "before_relaxation": {"source": "a calculated one from the Alexandria database", "space_group": "P4/mmm", "cell": {"a": 4.441, "c": 4.519}, "sites": [["Sc", "1a", 0, 0, 0], ["Hf", "2e", 0, 0.5, 0.5], ["In", "1c", 0.5, 0.5, 0], ["N", "1b", 0, 0, 0.5]]}}, "values": {"formation_energy_eV_per_atom": -0.959, "energy_above_hull_meV_per_atom": 106, "cohesive_energy_eV_per_atom": 5.75, "band_gap_eV": 0.0, "states_at_fermi_level_per_eV_per_atom": 0.62, "unenhanced_sommerfeld_coefficient_mJ_per_K2_per_mol_of_atoms": 1.46, "density_g_per_cm3": 10.02, "volume_Å3_per_atom": 17.58, "magnetic_order": "none", "formation_energy_with_spin_orbit_eV_per_atom": -0.961, "band_gap_with_spin_orbit_eV": 0.0, "states_at_fermi_level_with_spin_orbit_per_eV_per_atom": 0.64, "dimensions_of_bonding": 3, "is_polar": false, "nearest_neighbours_Å": {"Hf–N": 2.21, "Sc–N": 2.25, "Sc–In": 3.13}, "neighbours": {"Sc": "2 N at 2.25 Å (180° apart), 4 In at 3.13 Å and 8 Hf at 3.15 Å", "Hf": "2 N at 2.21 Å (180° apart), 4 Hf at 3.13 Å, 4 Sc at 3.15 Å and 4 In at 3.15 Å", "In": "4 Sc at 3.13 Å and 8 Hf at 3.15 Å [cuboctahedron]", "N": "4 Hf at 2.21 Å and 2 Sc at 2.25 Å [NHf₄Sc₂ octahedron]"}, "lowest_mixture_of_other_formulas": [{"formula": "Hf3InN", "space_group": "Cmcm", "share_of_atoms": 0.667, "formation_energy_eV_per_atom": -0.962, "structure_is_by_analogy": true}, {"formula": "Sc3InN", "space_group": "Pm-3m", "share_of_atoms": 0.333, "formation_energy_eV_per_atom": -1.271, "structure_is_from": "the Materials Project"}], "energy_above_that_mixture_meV_per_atom": 106}, "notes_on_the_results": {"notes": ["The formation energy is relative to hcp Sc (ferromagnetic in r²SCAN, unlike the real metal; the moments lower that metal by about 40 meV per Sc atom), hcp Hf, tetragonal In and N₂ molecules.", "No lower state came from starting with parallel or opposed spins. The first, coarse run had moments, which died in the relaxation."]}, "run_times": {"relaxation_and_ground_state": ["The learned potential PET-MAD, first guess at the structure, which DFT may not use (5 atoms): 11 s on 4 vCPUs (Intel Xeon).", "r²SCAN single point, 13 runs: from 5 s (5 atoms, 360 k-points, light settings) to 71 s (10 atoms, 180 k-points, spin-polarised, light settings) on 4 vCPUs, summing to 4.3 min.", "r²SCAN relaxation, 2 runs (5 atoms, 400 k-points, spin-polarised, 5 steps): 34 to 45 s each on 4 vCPUs (Intel Xeon).", "r²SCAN single point with band energies (5 atoms, 490 k-points, bands at 224 k-points): 21 s on 4 vCPUs (Intel Xeon).", "r²SCAN single point with density of states (5 atoms, 250 k-points, 2,000-point k-mesh for the density of states): 10 s on 4 vCPUs (AMD EPYC).", "r²SCAN+SOC single point with density of states (5 atoms, 250 k-points, 2,000-point k-mesh for the density of states): 31 s on 16 vCPUs (Intel Xeon).", "Together these used 34 vCPU-minutes."]}}